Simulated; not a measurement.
{"formula": "Ba8Sr2In", "space_group": "P-1", "property": "orbital make-up of the electronic states", "method": {"name": "r²SCAN, with Löwdin's projections of the states", "program": "our DFT code", "known_error": "In our tests on 61 crystals, our DFT code and VASP agreed within 0.05 eV on a centre and 1 point on a share nine times in ten, but another choice of orbitals often changes a share by 10 to 60% of itself, and typically moves a centre by 0.1 eV, or by 0.3 for an early metal's d and 0.7 for a metal's p."}, "notes": ["Our DFT code projects the states on free atoms' orbitals, made orthogonal by Löwdin's method, and our own script averages over energy, so counts and shares are approximate.", "A shell's centre is the mean energy of the middle 80% of its filled states, over all its element's atoms, and its marks are the means around their 10% and 90% points. Its count includes its share of the bonds, so a formally empty shell has one too.", "Energies are from the Fermi level, and states are counted down to −17 eV. A shell may have gaps between its marks, so its centre is a mean and needn't be a level. Weight in a distant band can pull a mark far out, and the centre too.", "Densities of states are of both spins, and are converged to about 5%, except beside narrow peaks and in dips. Those at the Fermi level are averaged over about 0.1 eV, so beside a steep edge they take in its tail.", "The rest of the states lies in shells that aren't named, such as most elements' outer s, or in no orbital, as between the atoms. Most metals' empty p shells aren't projected on, so their neighbours' counts and shares take in part of that weight.", "The empty d shells of Ba and Sr are projected on for the shares, and not for the counts.", "The d shells of Ba and Sr are wide enough to take in part of the neighbours' states, so their weight at the Fermi level can be too high.", "These states are calculated without spin–orbit coupling, which would split Ba 5p and In 5p."], "caution": "The crystal's structure or ground state is in some doubt; see the notes after the results.", "values": {"filled_shells": {"Ba 5p": {"electrons_per_atom": 6.0, "centre_eV": -14.66, "lower_mark_eV": -14.9, "upper_mark_eV": -14.4}, "In 5s": {"electrons_per_atom": 1.7, "centre_eV": -4.91, "lower_mark_eV": -5.1, "upper_mark_eV": -3.4}, "In 5p": {"electrons_per_atom": 3.5, "centre_eV": -0.81, "lower_mark_eV": -2.3, "upper_mark_eV": -0.3}}, "states_at_the_fermi_level_per_eV_per_atom": 0.71, "mean_states_per_eV_per_atom_in_ranges_from_the_fermi_level": {"−1.5 to 0 eV": 1.02, "−0.3 to 0 eV": 0.99, "0 to 0.3 eV": 1.03, "0 to 1.5 eV": 1.5}, "shares_at_the_fermi_level_percent": {"Ba 5d": 62, "Sr 4d": 15, "In 5p": 7, "the rest": 16}, "states_at_the_fermi_level_per_eV_per_atom_of_its_element": {"Ba 5d": 0.61, "Sr 4d": 0.59, "In 5s": 0.014, "In 5p": 0.54}}, "structure": {"cell": {"a": 6.796, "b": 7.906, "c": 12.429, "alpha": 85.34, "beta": 74.61, "gamma": 89.62}, "sites": [["Ba", "2i", 0.0897, 0.6274, 0.8528], ["Ba", "2i", 0.1541, 0.1409, 0.7022], ["Ba", "2i", 0.331, 0.2015, 0.3154], ["Ba", "2i", 0.4584, 0.7683, 0.0822], ["Sr", "2i", 0.2566, 0.6667, 0.4834], ["In", "1a", 0, 0, 0]], "relaxed_in": "r²SCAN", "starting_structure": "a calculated one from the Alexandria database"}, "ground_state": {"method": "r²SCAN", "program": "our DFT code", "energy_above_hull_meV_per_atom": 41, "magnetic_order": "antiferromagnetic"}, "notes_on_the_results": {"notes": ["Within 1.5 eV of the Fermi level the density of states, per eV and atom and averaged over about 0.1 eV, is highest (2.10) at the upper end of that range. Within 1.5 eV of the Fermi level it is lowest (0.64) at the lower end of that range.", "The remaining notes are on the crystal's structure and ground state.", "The crystal's relaxation began in space group C2/m with 11 atoms in the primitive cell, and didn't keep that symmetry.", "DFT often gives a metal weak moments that the real one lacks, so this one's may not be real."]}, "run_times": {"this_property": ["Our DFT code, r²SCAN single point with density of states, 2 runs (22 atoms, 45 k-points, 270-point k-mesh for the density of states, spin-polarised): 26 to 28 min each on 16 vCPUs (AMD EPYC).", "Of these, the runs added for the analysis of the shells (methods run: r²SCAN) used 6.8 vCPU-hours.", "Of these, the runs added for the analysis of the Fermi level (methods run: r²SCAN) used 7.5 vCPU-hours.", "A calculation may also rest on runs that weren't added for it."]}}